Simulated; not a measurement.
{"formula": "W0.625Cr0.375Te2", "space_group": "P6_3/mmc", "property": "random alloy", "of": {"alloy": "W1-xCrxTe2", "x": 0.375}, "method": {"name": "r²SCAN+rVV10 on a special quasirandom cell of 48 atoms, at 0 K and without the entropy of mixing; the gap is HSE06's without spin–orbit coupling, from that cell's highest filled level to its lowest empty one", "program": "The DFT code, and icet 4.0 for the arrangement", "known_error": "We have no test on such alloys, and in our tests on seven alloys with a gap and no moments, whose interaction parameters were between 0 and 0.25 eV, those lay 0.03 eV from measured or fitted values on average, usually above."}, "notes": ["Without a U, r²SCAN's gap in a compound with moments on an open d shell can be several times too narrow, or missing.", "r²SCAN+rVV10 can choose the wrong magnetic order for an end member, or give one to a crystal that really has none.", "Spin–orbit coupling is left out, which may narrow the gap.", "The distances are means over each shared site's 6 nearest atoms.", "The formation energy is relative to bcc W, antiferromagnetic bcc Cr and trigonal Te."], "structure": {"cell": {"a": 3.573, "c": 14.058}, "sites": [[{"W": 0.625, "Cr": 0.375}, "2c", "1/3", "2/3", 0.25], ["Te", "4f", "1/3", "2/3", 0.6246]], "relaxed_in": "r²SCAN+rVV10", "starting_structure": "one between the relaxed WTe2 and CrTe2, both begun in the structure of WTe2, which is a calculated one from the Materials Project"}, "values": {"band_gap_eV": null, "mixing_energy_meV_per_atom": 30.0, "interaction_parameter_eV_per_shared_site": 0.384, "formation_energy_eV_per_atom": -0.109, "net_spin_moment_μB_per_atom": 0.0, "mean_sizes_of_spin_moments_in_atomic_spheres_μB": {"W": 0.06, "Cr": 2.62}, "density_g_per_cm3": 8.32, "volume_Å3_per_atom": 25.91, "volume_above_vegards_law_percent": 0.1, "mean_nearest_neighbour_distances_Å": {"W–Te": 2.73, "Cr–Te": 2.69}}, "ground_state": {"method": "r²SCAN+rVV10", "program": "dft", "energy_above_hull_meV_per_atom": 106}, "notes_on_the_results": {"notes": ["Its gap in HSE06 has no value. It could not be settled whether the bands cross in HSE06.", "By a learned potential, WTe2 would distort in this structure and gain 4 meV per atom. Its energy and volume leave that out, while the alloy's cell was free to distort, so the mixing energy may be too low, and the departure from Vegard's law may be the distortion's.", "Among measured and predicted phases the hull is of WTe2 (Pmn2_1), Cr5Te8 (C2/m) and Te, and lies 76 meV per atom below the end members in this structure, from which the mixing energy is taken.", "The cell's spins were started in the antiferromagnetic order that was found for CrTe2. No other start was tried, so a lower state may exist, and a real alloy's spins may be disordered. The mixing energy is taken from each end member's own lowest state, which for WTe2 has no moments.", "The structure is the supercell's average, in WTe2's symmetry, and the atoms lie up to 0.20 Å from its sites. A learned potential took the relaxation's first steps, and DFT finished it."]}, "run_times": {"this_property": ["r²SCAN+rVV10 single point, 2 runs (6 atoms): 9 s (72 k-points) and 11 s (98 k-points, spin-polarised) on 4 vCPUs (AMD EPYC).", "r²SCAN+rVV10 relaxation, 2 runs (6 atoms): 14 s (363 k-points, 4 steps) and 15 s (98 k-points, 7 steps) on 4 vCPUs (AMD EPYC).", "r²SCAN+rVV10 single point with band energies, 3 runs (6 atoms, 98 k-points): from 8 s (bands at 14 k-points) to 13 s (bands at 53 k-points) on 4 vCPUs (AMD EPYC), summing to 31 s.", "r²SCAN+rVV10+SOC single point with band energies (6 atoms, 72 k-points, bands at 9 k-points): 20 s on 4 vCPUs (AMD EPYC).", "r²SCAN+rVV10+SOC single point with band energies (6 atoms, 72 k-points, with a search for the band edges over many further k-points): 5 s on 16 vCPUs (AMD EPYC).", "The learned potential PET-OMat, first guess at the structure, which DFT may not use (6 atoms): 9 s on 4 vCPUs (Intel Xeon).", "r²SCAN+rVV10 single point, 12 runs (6 atoms): from 8 s (98 k-points, spin-polarised) to 15 s (324 k-points, spin-polarised, light settings) on 4 vCPUs (AMD EPYC), summing to 2.0 min.", "r²SCAN+rVV10 single point, 13 runs (spin-polarised): from 8 s (12 atoms, 162 k-points, light settings) to 2.4 min (48 atoms, 45 k-points) on 16 vCPUs (AMD EPYC), summing to 6.0 min.", "r²SCAN+rVV10 relaxation, 14 runs (spin-polarised): from 9 s (6 atoms, 300 k-points, 5 steps) to 3.6 min (24 atoms, 64 k-points, 17 steps) on 16 vCPUs (AMD EPYC), summing to 15 min.", "r²SCAN+rVV10 relaxation, 2 runs (6 atoms, spin-polarised): 9 s (98 k-points, 2 steps) and 25 s (128 k-points, 6 steps) on 4 vCPUs (AMD EPYC).", "r²SCAN+rVV10 single point with band energies, 7 runs (spin-polarised): from 43 s (24 atoms, 192 k-points, bands at 9 k-points) to 15 min (48 atoms, 45 k-points, bands at 113 k-points) on 16 vCPUs (AMD EPYC), summing to 31 min.", "The learned potential PET-OMat, relaxations of the shaken end members, with the choice of their supercell (48 atoms): 77 s on 4 vCPUs (Intel Xeon).", "icet and the learned potential PET-OMat, search for a special quasirandom structure, and its relaxation to start DFT from (48 atoms): 86 s on 4 vCPUs (Intel Xeon).", "r²SCAN+rVV10 relaxation, unconverged (48 atoms, 18 k-points, spin-polarised, 6 steps): 4.6 min on 16 vCPUs (AMD EPYC).", "HSE06 single point with band energies (48 atoms, 6 k-points, bands at 3 k-points, spin-polarised): 3.8 min on 32 vCPUs (AMD EPYC).", "PBEsol+U single point, 6 runs (48 atoms, 4 k-points, spin-polarised): 23 to 50 s each on 16 vCPUs (AMD EPYC), summing to 3.2 min.", "PBEsol+U search for the lowest filling of the orbitals (48 atoms, 4 k-points, spin-polarised, light settings): 2.6 min on 16 vCPUs (AMD EPYC).", "HSE06 single point (48 atoms, 6 k-points, spin-polarised): 3.0 min on 32 vCPUs (AMD EPYC).", "Together these used 21 vCPU-hours.", "Of these, the runs added for a random alloy's supercell (methods run: r²SCAN+rVV10, a learned potential, HSE06, PBEsol+U) used 21 vCPU-hours.", "A calculation may also rest on runs that weren't added for it.", "Its runs, timed or not, include those on its pure end members."]}}